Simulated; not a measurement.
{"formula": "Ti7Co3", "space_group": "P6_3mc", "property": "electric field gradients and quadrupole couplings", "method": {"name": "r²SCAN", "program": "dft", "known_error": "In our tests on 74 crystals, 83 quadrupole couplings of various elements lay typically 10% from the measured ones, and within 25% four times in five, though small ones can be far off."}, "notes": ["The gradients are for atoms at rest. Vzz is the tensor's principal value of largest size. A coupling is the size of eQVzz/h, for the isotope's tabulated quadrupole moment Q (Stone, IAEA, INDC(NDS)-0833, 2021). A site's number counts its element's sites in the structure's order.", "The remaining notes are on the crystal's structure and ground state.", "r²SCAN puts the magnetic metals Cr, Fe and Co too low in energy beside many of their compounds, so one that has been made can seem unstable, most of all where that element is among its competing phases."], "caution": "Some of these results are doubtful; see the notes after them.", "values": {"sites": {"Ti1": {"Vzz_1e21_V_per_m2": 1.27, "asymmetry": 0.0, "isotope": "49Ti", "quadrupole_coupling_size_MHz": 7.57, "highest_NQR_line_MHz": 1.62}, "Ti2": {"Vzz_1e21_V_per_m2": 4.75, "asymmetry": 0.91, "isotope": "49Ti", "quadrupole_coupling_size_MHz": 28.4, "highest_NQR_line_MHz": 5.54}, "Ti3": {"Vzz_1e21_V_per_m2": -2.25, "asymmetry": 0.95, "isotope": "49Ti", "quadrupole_coupling_size_MHz": 13.4, "highest_NQR_line_MHz": 2.59}, "Co": {"Vzz_1e21_V_per_m2": 9.05, "asymmetry": 0.32, "Vzz_axis": "at 51° to its shortest bond (to Ti)", "isotope": "59Co", "quadrupole_coupling_size_MHz": 91.9, "highest_NQR_line_MHz": 19.5}}}, "structure": {"cell": {"a": 8.195, "c": 5.221}, "sites": [["Ti", "2b", "1/3", "2/3", 0], ["Ti", "6c", 0.1317, 0.8683, 0.1906], ["Ti", "6c", 0.4637, 0.5363, 0.4835], ["Co", "6c", 0.1911, 0.8089, 0.7395]], "relaxed_in": "r²SCAN", "starting_structure": "a calculated one from the Alexandria database"}, "ground_state": {"method": "r²SCAN", "program": "dft", "energy_above_hull_meV_per_atom": 115, "magnetic_order": "none"}, "notes_on_the_results": {"notes": ["By Löwdin's projections, Co's d orbitals hold 7.95 electrons, and dxy + dx²−y² − (dxz + dyz)/2 − dz² is −0.01, with z along the axis of Vzz. These counts move charge from anions to cations, so they compare only between sites with like neighbours, and to about 0.03 electron. A positive imbalance makes Vzz more positive, but uneven p orbitals, which aren't counted, often outweigh it.", "At Ti1, Ti2 and Ti3, a coarser mesh of k-points may change the gradient by up to a quarter, or by 0.04 × 10²¹ V/m² where it is small.", "Where the asymmetry is near 1, Vzz's sign and axis say little."]}, "run_times": {"this_property": ["r²SCAN single point with electric field gradients, 2 runs (20 atoms): 14 s (360 k-points) and 62 s (768 k-points) on 16 vCPUs.", "r²SCAN single point (20 atoms, 360 k-points): 50 s on 16 vCPUs (Intel Xeon).", "Together these used 34 vCPU-minutes."]}}